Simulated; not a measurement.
{"formula": "In(OH)3", "space_group": "R-3", "property": "relaxed structure and ground state", "method": {"name": "BLYP", "program": "dft", "in_general": "The crystal is relaxed with density functional theory in a plane-wave PAW code, using BLYP, a GGA functional, with spin. DFT starts from a learned potential's guess (PET-MAD or PET-OMat) where that lies near the starting structure, and from the starting structure too where the guess goes far. A few collinear magnetic orders are tried wherever a moment survives, and the relaxation keeps the starting symmetry unless such an order lowers it. All this is at 0 K, for perfectly ordered crystals, without zero-point energy, spin–orbit coupling, a Hubbard U or long-range dispersion forces.", "caveats": ["The real crystal is cubic, with each H in one of two places at random. This is an ordered model of it."]}, "values": {"volume_Å3_per_atom": 9.76, "density_g_per_cm3": 4.03, "formation_energy_eV_per_atom": -1.203, "band_gap_eV": 2.63, "least_direct_gap_eV": 2.69, "magnetic_order": "none"}, "structure": {"cell": {"a": 11.603, "c": 7.029}, "sites": [["In", "3a", 0, 0, 0], ["In", "9e", 0.5, 0, 0], ["O", "18f", 0.0079, 0.1632, 0.1756], ["O", "18f", 0.0528, 0.2721, 0.6028], ["H", "18f", 0.0208, 0.5972, 0.653], ["H", "18f", 0.0706, 0.8801, 0.7387]], "relaxed_in": "BLYP", "starting_structure": "a calculated one from the Materials Project", "before_relaxation": {"space_group": "R-3", "cell": {"a": 11.299, "c": 6.842}, "sites": [["In", "3a", 0, 0, 0], ["In", "9e", 0.5, 0, 0], ["O", "18f", 0.0059, 0.1628, 0.1761], ["O", "18f", 0.0541, 0.2744, 0.6059], ["H", "18f", 0.0256, 0.6002, 0.6485], ["H", "18f", 0.0758, 0.8808, 0.7379]]}}, "notes_on_the_results": {"notes": ["Relaxed In(OH)₃: space group R-3, 28 atoms in the primitive cell, 9.76 Å³ per atom, 4.03 g/cm³", "Neighbours: In1 has 6 O at 2.22 Å [InO₆ octahedron]. In2 has 6 O (4 at 2.21 and 2 at 2.25 Å) [InO₆ octahedron, angles 87 to 93°]. O1 has 1 H at 0.99 Å and 2 In at 2.21 and 2.22 Å (In–O–In 134°). O2 has 1 H at 0.99 Å and 2 In at 2.21 and 2.25 Å (In–O–In 133°). H1 has 1 O at 0.99 Å, and faces 1 O at 1.95 Å (O–H···O 176°). H2 has 1 O at 0.99 Å, and faces 1 O at 1.78 Å (O–H···O 173°).", "Formation energy: −1.203 eV per atom, from tetragonal In (space group I4/mmm), O₂ molecules and H₂ molecules.", "Magnetism: no moments survive from a start with parallel spins.", "Band gap (BLYP): 2.63 eV, indirect, from the zone-boundary point k = (0, 1, 0.5) to Γ. The least direct gap is 2.69 eV, at Γ. Here k is in the reciprocal axes of the conventional cell."]}, "run_times": {"this_calculation": ["The learned potential PET-MAD, first guess at the structure, which DFT may not use (28 atoms): 15 s on 4 vCPUs (AMD EPYC).", "BLYP single point, 2 runs (28 atoms): 16 s (32 k-points, spin-polarised) and 16 s (175 k-points) on 4 vCPUs (AMD EPYC).", "BLYP relaxation (28 atoms, 32 k-points, 8 steps): 12 s on 4 vCPUs (AMD EPYC).", "BLYP single point with band energies, 2 runs (28 atoms, 32 k-points): 6 s (bands at 6 k-points) and 10 s (bands at 41 k-points) on 4 vCPUs (AMD EPYC).", "Together these used 5.0 vCPU-minutes."]}}